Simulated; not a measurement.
{"formula": "Sc6Co5Pt", "space_group": "Cmmm", "property": "magnetocrystalline anisotropy and orbital moments", "method": {"name": "r²SCAN with spin–orbit coupling, in the projected form, by second variation, summed by tetrahedra", "program": "dft", "known_error": "On 20 ferromagnetic metals in our tests, given their measured structures and orders, it had the measured easy direction for 16 and the anisotropy constant within a factor of two for 10, but another order can reverse its sign. r²SCAN has no unique form for spins that can tilt. On 60 random magnets with small cells, in the DFT code but with smearing, older PAW data and coarser k-meshes, the spin–orbit part in its multicollinear form, which we trust less, differed from the projected form's by a median of 21%, and had the other sign for 6. In the projected form, second variation came within 10% of self-consistent runs for 56 of the 58 of those that had both."}, "notes": ["With so heavy an element, second variation can be a third off a self-consistent result.", "The anisotropy is for 0 K, and includes the dipolar energy. We haven't tested the orbital moments against measurements.", "An element's sites are numbered as they come in the structure.", "The remaining notes are on the crystal's structure and ground state.", "r²SCAN can give a metal moments that are too large, or that the real one lacks, and can choose the wrong order."], "structure": {"cell": {"a": 4.487, "b": 13.446, "c": 6.342}, "sites": [["Sc", "4k", 0, 0, 0.2425], ["Sc", "8n", 0, 0.3301, 0.2468], ["Co", "2b", 0.5, 0, 0], ["Co", "4i", 0, 0.1655, 0], ["Co", "4j", 0, 0.1667, 0.5], ["Pt", "2c", 0.5, 0, 0.5]], "relaxed_in": "r²SCAN", "starting_structure": "a calculated one from the Alexandria database"}, "values": {"anisotropy_constant_MJ_per_m3": 0.53, "anisotropy_energy_meV_per_magnetic_atom": 0.13, "easy_axis": "b", "hard_axis": "c", "direction_is_clear_of_the_k_point_error": true, "spin_magnetisation_T": 0.1, "orbital_moments_μB": {"spins along b": {"Sc1": -0.022, "Sc2": -0.008, "Co1": 0.043, "Co2": 0.043, "Co3": 0.042, "Pt": 0.039}, "spins along a": {"Sc1": -0.007, "Sc2": -0.016, "Co1": 0.039, "Co2": 0.043, "Co3": 0.042, "Pt": 0.037}}}, "ground_state": {"method": "r²SCAN", "program": "dft", "energy_above_hull_meV_per_atom": 0, "magnetic_order": "ferromagnetic"}, "notes_on_the_results": {"notes": ["Spin–orbit coupling is added to the collinear state by second variation. In r²SCAN the spin moments within atomic spheres are Sc1 −0.32, Sc2 −0.35, Co1 1.29, Co2 1.21, Co3 1.30, Pt 0.10 μB. The magnetic atoms are taken to be those of Co1, Co2 and Co3.", "The easiest direction is b. Spins along a cost 0.126 meV per magnetic atom more, and along c, the hardest, 0.141. The barrier between the first two is K = 0.53 MJ/m³, to within about 0.06 from the k-points and how they are summed.", "In meV per magnetic atom, the energy along a less that along b is made of +0.130 from spin–orbit coupling in second variation with smearing, −0.003 from removing the smearing and +0.000 from the dipolar fields between the atoms (without a sample's shape). Half the change in each element's spin–orbit energy is Sc −0.002, Co −0.006, Pt +0.128. That splits what two elements cause together equally between them, and would add up to the first part if second order were exact.", "Orbital moments are means over a site's atoms, projected on orthogonalised (Löwdin) atomic orbitals, in second variation, and positive where parallel to the atom's spin.", "The anisotropy field 2|K|/M would be 13.0 T and the hardness 8.00, but no field, magnetic hardness or energy product is given as a value where μ₀M is under 0.2 T.", "The dipolar part is summed over the spin density of the run without spin–orbit coupling. It leaves out each atom's field on itself, taking an atom to be all the points that lie nearest to it.", "In its projected form, r²SCAN sees the spin density only along the direction that is being tested, so a tilt of the spins away from that direction has no exchange field.", "The finest k-mesh has 8,100 points. The directions' energies are summed on it by tetrahedra, which have no smearing but converge more slowly with the k-mesh. The density, the spin and orbital moments and the elements' shares have a Gaussian smearing of 0.1 eV. The PAW data and the cutoff, of 627 eV, are the defaults of the DFT code."]}, "run_times": {"this_property": ["r²SCAN single point (12 atoms, 300 k-points, spin-polarised): 49 s on 8 vCPUs (Intel Xeon).", "NumPy and SciPy, dipolar sum over the spin density: 8 s on 8 vCPUs (Intel Xeon).", "r²SCAN single point with force-theorem magnetic anisotropy, continued from the converged state, 2 runs (12 atoms, 300 k-points, spin-polarised): 7.0 min (2,400-point k-mesh for the non-self-consistent bands) and 16 min (8,100-point k-mesh for the non-self-consistent bands) on 8 vCPUs (Intel Xeon).", "Together these used 3.2 vCPU-hours."]}}